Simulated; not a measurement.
{"formula": "AgAsF6", "space_group": "Fm-3m", "property": "lattice thermal conductivity", "of": {"temperature_K": 300}, "method": {"name": "harmonic phonons by finite displacements in r²SCAN", "program": "Our DFT code for the forces and phonopy 4.13 for the interpolation, with our own scripts for the force constants and sums", "known_error": "In our tests of r²SCAN, 11 of 136 crystals with a measured structure had an imaginary mode, and in 7 crystals whose lowest mode was at 20i to 73i cm⁻¹, VASP's lay within 9 cm⁻¹ of it."}, "notes": ["The remaining notes are on the crystal's structure and ground state.", "r²SCAN puts Cu's and Ag's filled d levels too high, so such a compound's gap is typically 1 to 2 eV too narrow, and can close."], "caution": "Some of these results are doubtful; see the notes after them.", "structure": {"cell": {"a": 8.34}, "sites": [["Ag", "4a", 0, 0, 0], ["As", "4b", 0.5, 0.5, 0.5], ["F", "24e", 0.291, 0, 0]], "relaxed_in": "r²SCAN", "starting_structure": "a calculated one from the Materials Project"}, "values": {"conductivity_W_per_m_K": null}, "ground_state": {"method": "r²SCAN", "program": "our DFT code", "energy_above_hull_meV_per_atom": 25, "magnetic_order": "none"}, "notes_on_the_results": {"notes": ["No conductivity was calculated, since the Boltzmann equation needs every phonon to be real.", "There are imaginary modes at 6 of the 6 wavevectors that were calculated. The lowest calculated mode is 44i cm⁻¹ at Γ. It has 100% of its kinetic energy on F. F moves furthest. So the crystal would distort at 0 K, unless zero-point motion prevents it. Heat can make such a structure stable, which harmonic phonons can't show.", "The remaining notes are on the crystal's structure and ground state.", "The crystal lies 25 meV per atom above another structure of this formula, one from Alexandria in space group R-3."]}, "run_times": {"this_property": ["Our DFT code, r²SCAN single point, 12 runs: from 6 s (8 atoms, 128 k-points) to 37 s (16 atoms, 64 k-points) on 4 vCPUs (Intel Xeon), summing to 5.7 min.", "Our DFT code, r²SCAN single point, 10 runs (32 atoms, 32 k-points): 21 to 41 s each on 16 vCPUs, summing to 4.7 min.", "Our DFT code, r²SCAN DFPT permittivity and Born charges with their ground state (8 atoms, 5×5×5 k-mesh, further k-points of its own for the field's response): 21 s on 4 vCPUs (Intel Xeon).", "phonopy, phonon spectrum and thermal properties from given force constants (8 atoms): 3 s on 4 vCPUs (AMD EPYC).", "phonopy, phonon density of states from given force constants (8 atoms): 3 s on 4 vCPUs (AMD EPYC).", "Together these used 99 vCPU-minutes."]}}